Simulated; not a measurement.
{"formula": "Cs3CaIn2Br9", "space_group": "P-3m1", "property": "Bader charges", "method": {"name": "r²SCAN+rVV10, with Bader's analysis of the density", "program": "our DFT code", "known_error": "In our tests on over 100 crystals, our DFT code's and VASP's mean charges of an element differed by 0.01 e in the median, and by about 0.3 e at most, in perchlorates, where our DFT code's match a calculation with all the electrons."}, "notes": ["Sites are numbered by element in the order of the structure's list, and are given only where an element's atoms differ by 0.05 e or more.", "A Bader charge is not an oxidation state: in a salt it's usually smaller, and in an alloy it also counts how the atoms share the space.", "Our own script averages the atoms' charges, and gives any maximum of the density on a bond between two like atoms of a non-metal or metalloid to those atoms.", "Electrons between the atoms, as in an electride, count as an atom's unless the density has a maximum there."], "caution": "The crystal's structure or ground state is in some doubt; see the notes after the results.", "structure": {"cell": {"a": 7.999, "c": 9.778}, "sites": [["Cs", "1a", 0, 0, 0], ["Cs", "2d", "1/3", "2/3", 0.3359], ["Ca", "1b", 0, 0, 0.5], ["In", "2d", "1/3", "2/3", 0.8402], ["Br", "3e", 0.5, 0, 0], ["Br", "6i", 0.1684, 0.8316, 0.6655]], "relaxed_in": "r²SCAN+rVV10", "starting_structure": "a calculated one from the Alexandria database"}, "values": {"mean_charges_e": {"Cs": 0.88, "Ca": 1.54, "In": 1.14, "Br": -0.72}, "charges_of_unlike_sites_e": {"Br1": -0.65, "Br2": -0.75}, "mean_basin_volumes_Å3": {"Cs": 41.6, "Ca": 13.3, "In": 19.2, "Br": 40.4}}, "ground_state": {"method": "r²SCAN+rVV10", "program": "our DFT code", "energy_above_hull_meV_per_atom": 45, "magnetic_order": "none"}, "notes_on_the_results": {"notes": ["The remaining notes are on the crystal's structure and ground state.", "The ground state's bands, in r²SCAN+rVV10, touch or overlap only slightly, and that functional can close a real gap."]}, "run_times": {"this_property": ["Our DFT code, r²SCAN+rVV10 single point with Bader charges (15 atoms, 100 k-points): 13 s on 16 vCPUs (Intel Xeon)."]}}